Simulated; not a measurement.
{"formula": "PbYF7", "space_group": "P2_1", "property": "relaxed structure and formation energy", "method": {"name": "r²SCAN", "program": "dft", "known_error": "On oxides and halides in our tests, it missed measured formation enthalpies by 0.07 eV per atom and volumes by 1% on average. Its competing phases and elements may have used any of our builds. Put on one zero, their energies agreed within 0.13 meV per atom in nine of ten, but about one magnetic run in fifty ended in another state."}, "notes": ["The values with spin–orbit coupling rest on a further run, with no atom moved. All the others leave it out. In our tests on four compounds of Pb, formation energies lay 0.12 eV per atom below measured enthalpies on average without the coupling, and 0.03 below with it.", "The hull is built from a list of measured and predicted phases of these elements, in the same method. Most of those were relaxed by a learned potential and then loosely by DFT, which in a few left the potential's cell as it was.", "In our tests the cohesive energies of 22 transition metals missed by 0.4 eV per atom on average, and a compound carries its elements' errors in proportion.", "Without spin–orbit coupling, which lowers free atoms of Tl, Pb, Bi and Po, the cohesive energy is too high.", "A label such as F1 counts that element's sites, in the structure's order.", "The formation energy is relative to fcc Pb, hcp Y (ferromagnetic in r²SCAN, unlike the real metal; the moments lower that metal by about 40 meV per Y atom) and F₂ molecules.", "The gap of a halide in r²SCAN is typically 25 to 35% too narrow, by our tests."], "caution": "Some of these results are doubtful; see the notes after them.", "structure": {"cell": {"a": 6.015, "b": 5.76, "c": 8.274, "beta": 102.7}, "sites": [["Pb", "2a", 0.1882, 0, 0.2714], ["Y", "2a", 0.3454, 0.9938, 0.812], ["F", "2a", 0.0337, 0.22, 0.7369], ["F", "2a", 0.0994, 0.7016, 0.7367], ["F", "2a", 0.122, 0.9804, 0.0165], ["F", "2a", 0.237, 0.9891, 0.525], ["F", "2a", 0.3723, 0.3086, 0.2871], ["F", "2a", 0.4739, 0.7914, 0.2961], ["F", "2a", 0.4912, 0.7159, 0.9852]], "relaxed_in": "r²SCAN", "before_relaxation": {"source": "a guess, made by putting other elements into another crystal's structure, and relaxing or resizing it with learned potentials", "space_group": "P2_1", "cell": {"a": 6.071, "b": 5.824, "c": 8.303, "beta": 103.19}, "sites": [["Pb", "2a", 0.1847, 0, 0.2726], ["Y", "2a", 0.3483, 0.9942, 0.8149], ["F", "2a", 0.0644, 0.2493, 0.742], ["F", "2a", 0.0775, 0.7311, 0.7353], ["F", "2a", 0.1259, 0.9977, 0.0176], ["F", "2a", 0.2316, 0.9941, 0.5258], ["F", "2a", 0.3993, 0.2825, 0.2904], ["F", "2a", 0.443, 0.7614, 0.2953], ["F", "2a", 0.4768, 0.714, 0.987]]}}, "values": {"formation_energy_eV_per_atom": -3.145, "energy_above_hull_meV_per_atom": 5, "cohesive_energy_eV_per_atom": 4.6, "band_gap_eV": 3.73, "gap_is_direct": true, "least_direct_gap_eV": 3.73, "density_g_per_cm3": 5.1, "volume_Å3_per_atom": 15.53, "magnetic_order": "none", "formation_energy_with_spin_orbit_eV_per_atom": -3.112, "band_gap_with_spin_orbit_eV": 3.76, "least_direct_gap_with_spin_orbit_eV": 3.76, "dimensions_of_bonding": 3, "is_polar": true, "nearest_neighbours_Å": {"Pb–F": 2.05, "Y–F": 2.17}, "neighbours": {"Pb": "6 F at 2.05 to 2.09 Å [PbF₆ octahedron, angles 85 to 95°]", "Y": "8 F at 2.17 to 2.38 Å [YF₈ triangular dodecahedron]", "F1, F2, F3, F4, F5 and F6": "1 Pb at 2.05 to 2.09 Å and 1 Y at 2.24 to 2.38 Å", "F7": "2 Y at 2.17 and 2.20 Å (169° apart)"}, "lowest_mixture_of_other_formulas": [{"formula": "Pb3YF15", "space_group": "C2/c", "share_of_atoms": 0.704, "formation_energy_eV_per_atom": -2.575, "structure_is_by_analogy": true}, {"formula": "YF3", "space_group": "Pnma", "share_of_atoms": 0.296, "formation_energy_eV_per_atom": -4.486, "structure_is_from": "the Materials Project"}], "energy_above_that_mixture_meV_per_atom": -4}, "notes_on_the_results": {"notes": ["DFT reaches this structure both by itself and after a learned potential has taken the relaxation's first steps. No distortion of lower symmetry was looked for, except any that an order of spins or orbitals brings, so the crystal may be unstable against one.", "Through its 6 F, Pb shares corners with 6 Y. Through its 8 F, Y shares corners with 6 Pb and 2 Y.", "The crystal lies 5 meV per atom above another structure of this formula, one built by analogy with a form of YSnF₇, in space group P2_1/c. That structure has a formation energy of −3.150 eV per atom and 15.3 Å³ per atom, and is listed with 36 atoms in its primitive cell. On its own mesh of k-points, that structure's gap is 3.9 eV in r²SCAN.", "No moments survive from a start with parallel spins.", "The band gap is direct, at Γ."]}, "run_times": {"relaxation_and_ground_state": ["The learned potential PET-MAD, first guess at the structure, which DFT may not use (18 atoms): 17 s on 4 vCPUs (AMD EPYC).", "r²SCAN single point, 3 runs (18 atoms): from 17 s (24 k-points) to 38 s (36 k-points, spin-polarised) on 4 vCPUs (Intel Xeon), summing to 78 s.", "r²SCAN single point (18 atoms, 150 k-points): 17 s on 16 vCPUs (Intel Xeon).", "r²SCAN relaxation (18 atoms, 36 k-points, 7 steps): 20 s on 16 vCPUs (Intel Xeon).", "r²SCAN relaxation (18 atoms, 24 k-points, 7 steps): 41 s on 4 vCPUs (Intel Xeon).", "r²SCAN single point with band energies (18 atoms, 36 k-points, bands at 99 k-points): 9 s on 16 vCPUs (AMD EPYC).", "r²SCAN single point with band energies (18 atoms, 36 k-points, bands at 15 k-points): 29 s on 4 vCPUs (Intel Xeon).", "r²SCAN+SOC single point with band energies (18 atoms, 24 k-points, bands at 13 k-points): 21 s on 16 vCPUs (Intel Xeon).", "Together these used 29 vCPU-minutes."]}}